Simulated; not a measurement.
{"material": "amorphous Zr₀.₆Si₀.₄O₁.₂₂N₀.₅₂ on 4H-SiC", "family": "amorphous insulators on GaN and silicon carbide", "design": {"channel": "4H-SiC", "host": "Zr", "guest": "Si", "share": 0.4, "nitrogen": 0.3}, "what": "one cell of amorphous Zr₀.₆Si₀.₄O₁.₂₂N₀.₅₂", "formula": "Zr24N20O50Si16", "method": "Quenched from the melt with the learned potential PET-MAD, which also gave the vibrations, and relaxed with its cell in r²SCAN (our DFT code). The gap with vibrations is from one snapshot, so its difference from the gap at rest is noisy. A gap is at Γ. It passes over one filled level for every 20 anions, and up to as many empty ones that are spread over fewer than ten atoms. The optical permittivity is from r²SCAN in VASP.", "check_against_measurements": {"summary": "Barriers for holes were compared with 18 photoemission values from three groups, mostly of simple oxides on GaN. A change of insulator within one group's values was 0.63 eV off, against 1.03 eV for predicting no change, but among the metal oxides alone it was hardly better than predicting no change. Barriers for electrons failed the same check (1.6 eV off, no better than no change), and oxynitrides, the interface's own dipole and the other properties are unchecked.", "properties": {"barrier for holes": {"bar": "missed, with an error in a change of 0.63 eV, where 0.5 was allowed and predicting no change gives 1.03", "least_change_taken_as_resolved": "0.65 eV"}}, "failed": {"barrier for electrons": "an error in a change of 1.63 eV, against a bar of 0.50 and 1.60 for predicting no change"}}, "known_limit": "Against 12 measured cases on GaN and SiC, ten of this method's conduction edges were within about 0.8 eV, as often high as low. MgO's was about 3 eV too low, and that of an oxide of Al and Ti 1.5 eV too high. So a change in the barrier for electrons between insulators was no better than predicting none.", "caveats": ["By our own rule, a cell is partly crystallised if its cations' strongest Bragg peak is over half a perfect crystal's. Glassy ones have 0.15 to 0.4 of it, and some lie between.", "The hybrid's gaps of these glasses can miss those of real films by about 2 eV either way. Silica's is 9.9 eV against a measured 8.9 (Afanas'ev and Stesmans, 2000), and MgO's barriers on GaN are 2.3 eV for holes and 0.1 for electrons, against a measured 1.2 and 2.8 (Supardan and colleagues, 2019)."], "quench_ps": 13.8, "partly_crystallised": false, "density_g_cm3": 4.401, "optical_permittivity_zz": 4.362, "gap_ev": {"r2scan": 3.493, "hse06": 4.423, "dielectric_dependent_pbe0": 5.004, "dielectric_dependent_pbe0_with_vibrations": 4.779}, "cations": {"Si": {"anions_around": 4.0, "median_bond_angstrom": 1.677}, "Zr": {"anions_around": 6.583, "median_bond_angstrom": 2.179}}, "largest_force_left_ev_angstrom": 0.031, "structure_from_learned_potential": {"lattice_angstrom": [[11.225, 0.0, 0.0], [0.0, 11.225, 0.0], [0.0, 0.0, 11.225]], "sites_fractional": [["O", 0.2816, 0.5534, 0.7715], ["Zr", 0.8166, 0.8863, 0.4782], ["O", 0.9522, 0.6693, 0.2068], ["N", 0.915, 0.888, 0.322], ["N", 0.5873, 0.6503, 0.9684], ["Zr", 0.6342, 0.4705, 0.6429], ["Zr", 0.8773, 0.397, 0.756], ["Zr", 0.3424, 0.3573, 0.8235], ["Zr", 0.8684, 0.9756, 0.1572], ["O", 0.0079, 0.558, 0.7794], ["Zr", 0.3008, 0.8674, 0.7934], ["O", 0.4563, 0.2787, 0.1543], ["N", 0.7439, 0.3147, 0.253], ["O", 0.3441, 0.605, 0.0378], ["O", 0.1091, 0.1775, 0.5434], ["O", 0.2895, 0.5486, 0.277], ["Si", 0.8849, 0.1368, 0.6061], ["N", 0.0653, 0.5247, 0.0701], ["O", 0.2125, 0.333, 0.1806], ["O", 0.6896, 0.0946, 0.1712], ["Si", 0.4492, 0.7028, 0.0253], ["Si", 0.5469, 0.7169, 0.8318], ["Zr", 0.0597, 0.9224, 0.9479], ["O", 0.9557, 0.337, 0.9172], ["N", 0.4485, 0.2115, 0.7997], ["N", 0.9028, 0.1631, 0.1074], ["O", 0.74, 0.857, 0.1167], ["Si", 0.3077, 0.0837, 0.0201], ["N", 0.4021, 0.7932, 0.3922], ["O", 0.906, 0.6853, 0.9686], ["Zr", 0.5468, 0.1986, 0.9504], ["Si", 0.7684, 0.2187, 0.1436], ["O", 0.6812, 0.1004, 0.862], ["O", 0.7158, 0.0376, 0.3965], ["O", 0.2882, 0.104, 0.4143], ["Zr", 0.865, 0.1475, 0.9165], ["N", 0.2783, 0.0807, 0.6642], ["Si", 0.3828, 0.558, 0.6664], ["N", 0.3464, 0.5792, 0.5202], ["O", 0.8217, 0.6965, 0.4542], ["Si", 0.0356, 0.9154, 0.6164], ["O", 0.3373, 0.7902, 0.6335], ["O", 0.7238, 0.3132, 0.6659], ["O", 0.6303, 0.7527, 0.3293], ["Zr", 0.1013, 0.5422, 0.2587], ["Zr", 0.6383, 0.9747, 0.7274], ["Si", 0.2106, 0.0671, 0.5272], ["Si", 0.6138, 0.0648, 0.2958], ["N", 0.5124, 0.6345, 0.708], ["O", 0.057, 0.1225, 0.9293], ["O", 0.7103, 0.2723, 0.0175], ["Zr", 0.2326, 0.7596, 0.4677], ["O", 0.1823, 0.3207, 0.7531], ["Zr", 0.3608, 0.4401, 0.1134], ["Zr", 0.1211, 0.1611, 0.7569], ["N", 0.9343, 0.1964, 0.7329], ["O", 0.6105, 0.3725, 0.4835], ["O", 0.6086, 0.6047, 0.4998], ["O", 0.9744, 0.4238, 0.5954], ["O", 0.4807, 0.3884, 0.9562], ["O", 0.5299, 0.1119, 0.6023], ["O", 0.1724, 0.4268, 0.4212], ["O", 0.2619, 0.2111, 0.9599], ["Zr", 0.104, 0.3057, 0.0265], ["Si", 0.5007, 0.8143, 0.2818], ["O", 0.3892, 0.3694, 0.3703], ["N", 0.8124, 0.5032, 0.1067], ["N", 0.1547, 0.9222, 0.5206], ["O", 0.2711, 0.0874, 0.1584], ["O", 0.4422, 0.4226, 0.6793], ["Zr", 0.5014, 0.7512, 0.5426], ["O", 0.4503, 0.0676, 0.0122], ["Si", 0.7012, 0.6447, 0.3965], ["Zr", 0.951, 0.6339, 0.6078], ["O", 0.1549, 0.7673, 0.8765], ["O", 0.4593, 0.9747, 0.7592], ["Zr", 0.3463, 0.1983, 0.2781], ["O", 0.0992, 0.6468, 0.5171], ["O", 0.9498, 0.0187, 0.5508], ["O", 0.7561, 0.0702, 0.6238], ["O", 0.724, 0.5236, 0.3246], ["Zr", 0.6593, 0.1996, 0.5102], ["O", 0.7175, 0.4549, 0.8434], ["N", 0.8761, 0.9601, 0.9408], ["Si", 0.9283, 0.594, 0.0783], ["N", 0.9595, 0.4326, 0.3128], ["Zr", 0.651, 0.4798, 0.0054], ["O", 0.0839, 0.9607, 0.7473], ["O", 0.5286, 0.9551, 0.2665], ["O", 0.5337, 0.4902, 0.1677], ["O", 0.2306, 0.4255, 0.9614], ["O", 0.6383, 0.8664, 0.5647], ["Zr", 0.7706, 0.805, 0.9569], ["Si", 0.8236, 0.4437, 0.2479], ["Zr", 0.57, 0.3695, 0.3032], ["Si", 0.4206, 0.1063, 0.699], ["O", 0.133, 0.7371, 0.3032], ["Si", 0.3072, 0.4832, 0.4097], ["N", 0.0358, 0.8843, 0.1199], ["O", 0.7944, 0.5458, 0.6524], ["O", 0.2459, 0.9792, 0.9393], ["N", 0.6588, 0.8175, 0.8103], ["O", 0.4655, 0.7706, 0.15], ["Zr", 0.141, 0.5867, 0.8925], ["Si", 0.0146, 0.8027, 0.2464], ["O", 0.8632, 0.2237, 0.4915], ["N", 0.9288, 0.8122, 0.6248], ["Zr", 0.021, 0.3322, 0.4627], ["N", 0.5411, 0.1841, 0.3497], ["N", 0.4186, 0.7792, 0.8952]]}, "structure_after_r2scan": {"lattice_angstrom": [[11.056, -0.058, -0.277], [-0.058, 11.44, 0.156], [-0.277, 0.156, 11.103]], "sites_fractional": [["O", 0.2919, 0.5424, 0.7831], ["Zr", 0.8157, 0.8758, 0.4693], ["O", 0.9512, 0.6864, 0.2177], ["N", 0.9206, 0.8938, 0.3249], ["N", 0.5859, 0.6444, 0.9745], ["Zr", 0.6368, 0.4627, 0.6415], ["Zr", 0.8897, 0.3962, 0.7607], ["Zr", 0.3406, 0.3551, 0.8311], ["Zr", 0.8724, 0.9834, 0.1578], ["O", 0.0144, 0.5538, 0.7834], ["Zr", 0.2984, 0.8694, 0.7881], ["O", 0.426, 0.3071, 0.1635], ["N", 0.7291, 0.3383, 0.21], ["O", 0.3319, 0.6067, 0.0274], ["O", 0.0997, 0.1664, 0.5377], ["O", 0.2745, 0.5494, 0.2964], ["Si", 0.8836, 0.1316, 0.6053], ["N", 0.0902, 0.5611, 0.0905], ["O", 0.1931, 0.3188, 0.2016], ["O", 0.6949, 0.1073, 0.1629], ["Si", 0.4466, 0.6975, 0.0228], ["Si", 0.5496, 0.7148, 0.834], ["Zr", 0.0548, 0.9031, 0.9485], ["O", 0.9788, 0.3234, 0.9202], ["N", 0.4473, 0.2114, 0.7918], ["N", 0.9198, 0.1713, 0.1155], ["O", 0.7379, 0.8667, 0.1257], ["Si", 0.3052, 0.0824, 0.0123], ["N", 0.4006, 0.7969, 0.39], ["O", 0.9301, 0.7164, 0.9743], ["Zr", 0.5595, 0.1913, 0.9356], ["Si", 0.7801, 0.228, 0.1308], ["O", 0.6835, 0.0895, 0.8549], ["O", 0.7136, 0.0341, 0.3902], ["O", 0.2819, 0.1008, 0.4134], ["Zr", 0.8677, 0.14, 0.9056], ["N", 0.2749, 0.0695, 0.6668], ["Si", 0.3882, 0.5546, 0.6765], ["N", 0.3407, 0.5824, 0.5302], ["O", 0.8195, 0.6908, 0.4489], ["Si", 0.0347, 0.9108, 0.6178], ["O", 0.3473, 0.7944, 0.632], ["O", 0.7302, 0.3165, 0.6832], ["O", 0.6273, 0.7592, 0.3309], ["Zr", 0.0874, 0.5636, 0.3019], ["Zr", 0.6384, 0.9678, 0.7237], ["Si", 0.2038, 0.0622, 0.5256], ["Si", 0.6124, 0.0679, 0.2827], ["N", 0.5197, 0.6332, 0.7094], ["O", 0.0551, 0.1013, 0.9358], ["O", 0.737, 0.2627, 0.9889], ["Zr", 0.2375, 0.7628, 0.4696], ["O", 0.1968, 0.311, 0.7294], ["Zr", 0.3225, 0.4591, 0.1386], ["Zr", 0.1327, 0.1557, 0.7649], ["N", 0.9416, 0.1904, 0.7326], ["O", 0.6198, 0.3659, 0.4782], ["O", 0.6025, 0.5967, 0.4899], ["O", 0.9761, 0.4178, 0.5994], ["O", 0.5111, 0.3684, 0.9512], ["O", 0.5207, 0.1061, 0.5946], ["O", 0.1688, 0.4209, 0.4395], ["O", 0.2522, 0.198, 0.9307], ["Zr", 0.101, 0.2563, 0.0455], ["Si", 0.4953, 0.8198, 0.2764], ["O", 0.3869, 0.3696, 0.3872], ["N", 0.8274, 0.5266, 0.0962], ["N", 0.1501, 0.9191, 0.5219], ["O", 0.2447, 0.1074, 0.1396], ["O", 0.4488, 0.4229, 0.6839], ["Zr", 0.5079, 0.7441, 0.5416], ["O", 0.4498, 0.0861, 0.0285], ["Si", 0.6947, 0.6418, 0.3889], ["Zr", 0.9532, 0.6231, 0.603], ["O", 0.1609, 0.7632, 0.8718], ["O", 0.4638, 0.9779, 0.7687], ["Zr", 0.331, 0.2033, 0.2763], ["O", 0.0856, 0.6363, 0.4786], ["O", 0.9362, 0.0088, 0.5569], ["O", 0.7491, 0.0778, 0.6269], ["O", 0.7151, 0.5305, 0.308], ["Zr", 0.6506, 0.1929, 0.503], ["O", 0.7329, 0.4715, 0.8439], ["N", 0.8699, 0.9572, 0.9456], ["Si", 0.9491, 0.6167, 0.0833], ["N", 0.949, 0.4382, 0.3208], ["Zr", 0.6604, 0.4754, 0.9969], ["O", 0.0818, 0.9585, 0.7497], ["O", 0.5252, 0.958, 0.2523], ["O", 0.4986, 0.5089, 0.1849], ["O", 0.2283, 0.4084, 0.9752], ["O", 0.6419, 0.8621, 0.5646], ["Zr", 0.7673, 0.8036, 0.9711], ["Si", 0.8202, 0.4586, 0.2349], ["Zr", 0.5603, 0.3775, 0.2938], ["Si", 0.4202, 0.1036, 0.6978], ["O", 0.1487, 0.7598, 0.3009], ["Si", 0.3049, 0.4771, 0.4283], ["N", 0.039, 0.8999, 0.1262], ["O", 0.7987, 0.542, 0.6431], ["O", 0.2506, 0.9695, 0.942], ["N", 0.6621, 0.8147, 0.8137], ["O", 0.4569, 0.7681, 0.1469], ["Zr", 0.1535, 0.5852, 0.9115], ["Si", 0.0223, 0.8164, 0.2509], ["O", 0.8548, 0.2205, 0.4894], ["N", 0.9388, 0.7982, 0.6176], ["Zr", 0.0154, 0.327, 0.4664], ["N", 0.5404, 0.1844, 0.3354], ["N", 0.4214, 0.7757, 0.8895]]}, "run_times": ["r²SCAN and HSE06 on the channel's crystal in our DFT code (8 atoms): 8 s on 16 vCPUs (Intel Xeon).", "melt, quench and vibrations of the glass with PET-MAD, 6 runs (110 atoms): 3,071 to 3,466 s each on 4 vCPUs (AMD EPYC).", "r²SCAN relaxation of the glass in our DFT code, 6 runs (110 atoms): 198 to 617 s each on 16 vCPUs (AMD EPYC, Intel Xeon).", "levels of the glass in our DFT code, once with HSE06 and twice with dielectric-dependent PBE0, 6 runs (110 atoms): 205 to 353 s each on 16 vCPUs (AMD EPYC, Intel Xeon).", "melt and quench of the insulator on the channel with PET-MAD, 10 runs (288 atoms): 1,504 to 2,338 s each on 16 vCPUs (AMD EPYC).", "r²SCAN relaxation of the stack in our DFT code, 10 runs (384 atoms): 191 to 587 s each on 16 vCPUs (AMD EPYC)."]}